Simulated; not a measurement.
{"formula": "Sc2ZnIn", "space_group": "P4/mmm", "property": "plasma frequency and Fermi velocity", "method": {"name": "r²SCAN", "program": "The DFT code and BoltzTraP2 26.3.1", "known_error": "In our tests on 28 metals, its plasma frequencies missed the measured ones by 13% in the median and were mostly too high, most of all in the magnets Fe and FeSn, at 1.7 and 2.6 times the measured."}, "notes": ["BoltzTraP2 interpolated the bands from 243 irreducible k-points. The sums over the Fermi surface are at 300 K, without spin–orbit coupling. The plasma frequency is Drude's, unscreened. All electrons are taken to have one mean free path λ, which isn't calculated. Correlations that make electrons heavier are left out."], "caution": "The crystal's structure or ground state is in some doubt; see the notes after the results.", "structure": {"cell": {"a": 3.413, "c": 6.981}, "sites": [["Sc", "2g", 0, 0, 0.2285], ["Zn", "1c", 0.5, 0.5, 0], ["In", "1d", 0.5, 0.5, 0.5]], "relaxed_in": "r²SCAN", "starting_structure": "a calculated one from the Alexandria database"}, "values": {"plasma_frequency_eV": 3.32, "rms_fermi_velocity_1e5_m_per_s": 3.32, "resistivity_times_mean_free_path_1e-16_ohm_m2": 17.7, "lowest_plasma_frequency_eV": 2.99, "highest_plasma_frequency_eV": 3.47, "resistivity_times_mean_free_path_along_best_axis_1e-16_ohm_m2": 16.9, "resistivity_times_mean_free_path_along_worst_axis_1e-16_ohm_m2": 19.5}, "ground_state": {"method": "r²SCAN", "program": "dft", "energy_above_hull_meV_per_atom": 4, "magnetic_order": "none"}, "notes_on_the_results": {"notes": ["The plasma frequency is 3.47 eV in the ab plane and 2.99 along c, with a root mean square of 3.32. On their own k-mesh, these sums have 0.78 states per eV and atom at the Fermi level.", "The resistivity times λ is 16.9 × 10⁻¹⁶ Ω m² in the ab plane and 19.5 along c, with a harmonic mean of 17.7.", "The remaining notes are on the crystal's structure and ground state.", "Learned potentials relaxed some other structures of this formula and put them higher, and DFT didn't calculate them, so one may still be lower."]}, "run_times": {"this_property": ["r²SCAN single point with band energies, 3 runs (4 atoms, 512 k-points): from 8 s (bands at 105 k-points) to 14 s (bands at 320 k-points) on 4 vCPUs (AMD EPYC), summing to 34 s.", "BoltzTraP2, band interpolation and Boltzmann transport, 2 runs (4 atoms, 5 bands): 5 s (105 irreducible k-points) and 5 s (243 irreducible k-points) on 4 vCPUs (Intel Xeon).", "Together these used 2.9 vCPU-minutes."]}}